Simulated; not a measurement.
{"film": "amorphous In–Ga–Zn oxide (In:Ga:Zn = 5:1:6)", "defect": "an oxygen vacancy", "method": "Plane-wave PAW DFT in VASP 6.6.1, with the potentials In_d, Ga_d_GW, Zn, O and H, at 450 eV, in a periodic amorphous cell of about 72 metal atoms, made self-consistent at the one k-point (¼, ¼, ¼). Each run begins with a rough one in PBEsol, which in a charged cell gives a BRMIX warning, as it starts from neutral atoms. Every run is a single point at a structure that r²SCAN relaxed in our DFT code, in a cell that a learned potential had quenched. A defect's structure is a minimum from a search about one site. It needn't be the lowest there, nor its charge the stable one. The cell has one defect for about 100 O, and a uniform background cancels any charge. Its O are matched to the perfect film's by the least movement, which also names any vacant site, and a distance from the defect is from the nearest of that site and its H. r²SCAN and LAK are meta-GGAs, and HSE06 is a screened hybrid. A quadrupole coupling, as NMR sees it, is C_Q = eQV_zz/h, where V_zz is the largest principal value in size of the electric field gradient at the nucleus, with the atoms at rest and no spin. η is that tensor's asymmetry, from 0 to 1, and near 1 the sign of C_Q means little. Q is 2.85783 for ²H, −25.58 for ¹⁷O, 772 for ¹¹⁵In, 107 for ⁷¹Ga and 122 for ⁶⁷Zn, in mb (Pyykkö, Mol. Phys. 116, 1328, 2018), the last good to 8%. The cores are frozen, so their polarisation is left out. The atoms described are any H, any hydroxyl's O, the nearest metal to any H on metal and, where electrons are trapped, the nearby metal or pair of metals whose spheres gain most s electrons in r²SCAN. Beside an H, those must also match the metals that hold the electrons in our DFT code. If that leaves no O or no metal, the most changed one is added, which is that within 4 Å whose 1s level the defect moves most, up or down. In, Ga and Zn count as bonded to O within 2.65, 2.35 and 2.5 Å, and to H within 2.45, 2.2 and 2.25, and H to O within 1.3.", "film's_making": "The film is modelled by 7 cubic, periodic and stoichiometric cells of 162 atoms, with no surface and no hydrogen of their own. A learned potential cooled each from a melt, at 10 K/ps from 1,900 to 700 K, at no pressure. 1 more of this film's cells was dropped for beginning to crystallise. r²SCAN relaxed the cells to zero pressure, though a cube keeps a shear stress of about 1 GPa, and aged them: it put a vacancy (neutral, and +2) or a proton at each O, or a hydride beside each metal atom, relaxed, undid that and relaxed again, and kept any form that was over 0.04 eV lower with no O–O or metal–metal bond. A wider search can still find lower ones. A sputtered or ALD film isn't made so, and its structure may differ.", "known_errors": "Against PySCF's r²SCAN with all electrons in 11 small molecules, the gradients at In, Ga and Zn were on average 10 to 12% too small with the usual potentials, and 2 to 4% with semicore ones, which free the next s and p shells. With either they were about 4% too small at O, and 3% too large at H. In four cells of amorphous InGaZnO₄, semicore potentials raised In's by 10%, Ga's by 9% and Zn's by 4%. No value here is corrected for that. In five defects' cells with the usual potentials, a cutoff of 600 eV or four k-points moved an element's in r²SCAN by under 1% on average. No larger cell was tried, and no second code has repeated a film.", "lab_check": "Against seven measured couplings of Zn, Ga and O in crystalline oxides and hydroxides, r²SCAN's median miss was 20%, which misses our bar of 15%, LAK's 20% and HSE06's 18%. r²SCAN's were 20 to 26% too small at three Ga, 43% at the one Zn, and up to 17% too large at three O. With semicore potentials, which we tried afterwards, its median miss was 18%. We found none at In or H, or in a film.", "series": "Quadrupole couplings: oxygen vacancies in amorphous In–Ga–Zn oxide (In:Ga:Zn = 5:1:6)", "cell": {"name": "cell 4, site 115", "atoms_with_no_defect": "In30 Ga6 Zn36 O90", "side_Å": 12.75, "film's_density_g/cm³": 6.14}, "charge": "0", "metals_about_the_vacant_site_in_the_perfect_film": "InGaZn2", "atoms_within_4_Å_of_the_defect_or_described_below,_by_their_numbers_in_this_cell,_xyz_in_Å": "the vacant site: 0.00 0.00 0.00; Ga 32: 1.58 0.54 0.18; In 0: -0.38 -0.34 -1.70; Zn 65: -1.25 1.38 0.41; O 79: 0.57 2.16 0.84; O 123: 2.23 -1.24 0.46; O 141: -2.24 -0.08 1.36; Zn 55: 0.93 -2.62 0.04; O 72: -0.59 -2.52 -1.15; Zn 67: -0.98 -1.03 2.56; O 91: -0.48 -2.58 1.57; O 98: 2.52 1.32 -1.18; O 151: -2.45 -0.44 -1.85; O 157: 0.55 -0.03 3.25; O 148: -2.01 2.48 -1.11; O 111: -0.27 1.51 -3.07; O 101: 2.79 1.01 1.73; Zn 66: -3.39 -0.85 -0.19; O 135: 0.83 -1.25 -3.24; In 12: 1.16 1.90 2.90; Zn 53: 1.66 1.81 -2.91; O 84: -2.03 2.68 1.88", "about_this_form": ["In r²SCAN this form's highest filled level lies 0.3 to 0.7 eV under the conduction edge. "], "nuclei": [{"nucleus": "¹⁷O of atom 79", "is": "the most changed O within 4 Å", "neighbours_(and_how_many_O_each_metal_has)": "Ga at 2.02 Å (4 O), Zn at 2.03 Å (4 O), In at 2.14 Å (5 O), In at 2.15 Å (5 O)", "from_the_defect_Å": 2.39, "in_the_perfect_film": "In at 2.08 Å (5 O), Ga at 2.09 Å (5 O), In at 2.12 Å (5 O), Zn at 2.14 Å (5 O)", "moved_from_there_Å": 0.21, "in_the_perfect_film_in_r²SCAN": {"C_Q_MHz": -2.61, "η": 0.46}, "C_Q_MHz": {"r²SCAN": 2.41, "LAK": 2.29, "HSE06": 2.5}, "η": {"r²SCAN": 0.79, "LAK": 0.78, "HSE06": 0.79}}, {"nucleus": "¹¹⁵In of atom 0", "is": "a metal with a share of the trapped electrons", "neighbours": "O at 2.08, 2.16, 2.27 and 2.30 Å; nearest metal Ga at 2.85 Å", "from_the_defect_Å": 1.77, "in_the_perfect_film": "O at 2.04, 2.09, 2.09, 2.18 and 2.20 Å; nearest metal Zn at 3.16 Å", "moved_from_there_Å": 0.34, "s_electrons_gained_in_r²SCAN": 0.11, "in_the_perfect_film_in_r²SCAN": {"C_Q_MHz": -141, "η": 0.82}, "C_Q_MHz": {"r²SCAN": -166, "LAK": -182, "HSE06": -187}, "η": {"r²SCAN": 0.73, "LAK": 0.7, "HSE06": 0.67}}, {"nucleus": "⁷¹Ga of atom 32", "is": "a metal with a share of the trapped electrons", "neighbours": "O at 1.82, 1.91, 2.02 and 2.03 Å; nearest metal In at 2.85 Å", "from_the_defect_Å": 1.67, "in_the_perfect_film": "O at 1.81, 1.85, 1.93, 1.95 and 2.09 Å; nearest metal In at 3.02 Å", "moved_from_there_Å": 0.25, "s_electrons_gained_in_r²SCAN": 0.04, "in_the_perfect_film_in_r²SCAN": {"C_Q_MHz": 10.3, "η": 0.63}, "C_Q_MHz": {"r²SCAN": -10.2, "LAK": -9.6, "HSE06": -10.4}, "η": {"r²SCAN": 0.53, "LAK": 0.61, "HSE06": 0.56}}], "other_atoms_within_4_Å": {"columns": "the atom (and its neighbours), its distance from the defect in Å, C_Q in MHz in the perfect film in r²SCAN, the same here in r²SCAN, LAK and HSE06, and η here in r²SCAN", "rows": ["Zn 65 (4 O, was 5 O) 1.90 -12.4 -12.6 -12.5 -12.7 0.68", "O 123 (In2GaZn) 2.59 0.87 -2.00 -1.76 -1.98 0.35", "O 141 (Zn4) 2.62 -1.99 -2.26 -2.18 -2.36 0.50", "Zn 55 (4 O) 2.78 25.8 25.7 26.2 25.8 0.79", "O 72 (In2Zn2) 2.83 2.42 2.18 1.98 2.34 0.77", "Zn 67 (4 O) 2.92 28.8 22.4 22.9 23.0 0.48", "O 91 (InZn3) 3.05 1.90 1.49 1.40 1.58 0.04", "O 98 (InGaZn) 3.07 5.26 4.51 4.16 4.71 0.21", "O 151 (In2Zn) 3.10 4.40 4.81 4.50 5.02 0.19", "O 157 (In2Zn) 3.30 4.95 3.96 3.67 4.18 0.52", "O 148 (InZn3) 3.38 2.90 2.65 2.58 2.74 0.69", "O 111 (InZn3) 3.43 3.95 3.43 -3.26 3.58 1.00", "O 101 (In3Ga) 3.44 -2.19 -1.48 -1.44 -1.50 0.92", "Zn 66 (4 O) 3.50 10.3 9.4 9.5 9.4 0.21", "O 135 (In2Zn) 3.57 5.18 4.86 4.57 5.07 0.59", "In 12 (5 O) 3.65 229 222 217 232 0.47", "Zn 53 (4 O) 3.80 21.2 22.1 22.5 22.2 0.62", "O 84 (GaZn3) 3.85 4.07 4.26 4.04 4.39 0.46"]}, "run_times": ["r²SCAN ground state, with core levels and field gradients, in VASP, 2 runs (161 to 162 atoms): 504 to 558 s each on 16 vCPUs (AMD EPYC).", "LAK ground state, with core levels and field gradients, in VASP (161 atoms): 701 s on 16 vCPUs (Intel Xeon).", "HSE06 ground state, with core levels and field gradients, in VASP (161 atoms): 4,500 s on 16 vCPUs (Intel Xeon)."]}